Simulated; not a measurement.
{"formula": "CaPd2Bi", "space_group": "Pmmn", "property": "orbital make-up of the electronic states", "method": {"name": "r²SCAN, with Löwdin's projections of the states", "program": "our DFT code", "known_error": "In our tests on 61 crystals, our DFT code and VASP agreed within 0.05 eV on a centre and 1 point on a share nine times in ten, but another choice of orbitals often changes a share by 10 to 60% of itself, and typically moves a centre by 0.1 eV, or by 0.3 for an early metal's d and 0.7 for a metal's p."}, "notes": ["Our DFT code projects the states on free atoms' orbitals, made orthogonal by Löwdin's method, and our own script averages over energy, so counts and shares are approximate.", "A shell's centre is the mean energy of the middle 80% of its filled states, over all its element's atoms, and its marks are the means around their 10% and 90% points. Its count includes its share of the bonds, so a formally empty shell has one too.", "Energies are from the Fermi level, and states are counted down to −12 eV, or −17 for Bi 6s and Bi 6p. A shell may have gaps between its marks, so its centre is a mean and needn't be a level. Weight in a distant band can pull a mark far out, and the centre too.", "Densities of states are of both spins, and are converged to about 5%, except beside narrow peaks and in dips. Those at the Fermi level are averaged over about 0.1 eV, so beside a steep edge they take in its tail.", "The rest of the states lies in shells that aren't named, such as most elements' outer s, or in no orbital, as between the atoms. Most metals' empty p shells aren't projected on, so their neighbours' counts and shares take in part of that weight.", "The empty d shell of Ca is projected on for the shares, and not for the counts.", "The d shell of Ca is wide enough to take in part of the neighbours' states, so its weight at the Fermi level can be too high.", "These states are calculated without spin–orbit coupling, which would split Bi 6p."], "caution": "The crystal's structure or ground state is in some doubt; see the notes after the results.", "structure": {"origin_choice": 2, "cell": {"a": 4.773, "b": 6.841, "c": 5.304}, "sites": [["Ca", "2a", 0.25, 0.25, 0.1808], ["Pd", "4e", 0.25, 0.035, 0.6484], ["Bi", "2b", 0.25, 0.75, 0.2602]], "relaxed_in": "r²SCAN", "starting_structure": "a calculated one from the Alexandria database"}, "values": {"filled_shells": {"Pd 4d": {"electrons_per_atom": 9.5, "centre_eV": -2.72, "lower_mark_eV": -4.2, "upper_mark_eV": -1.5}, "Bi 6s": {"electrons_per_atom": 1.8, "centre_eV": -11.37, "lower_mark_eV": -11.8, "upper_mark_eV": -6.1}, "Bi 6p": {"electrons_per_atom": 3.8, "centre_eV": -3.16, "lower_mark_eV": -5.1, "upper_mark_eV": -0.5}}, "states_at_the_fermi_level_per_eV_per_atom": 0.47, "mean_states_per_eV_per_atom_in_ranges_from_the_fermi_level": {"−1.5 to 0 eV": 0.53, "−0.3 to 0 eV": 0.5, "0 to 0.3 eV": 0.37, "0 to 1.5 eV": 0.3}, "shares_at_the_fermi_level_percent": {"Pd 4d": 35, "Bi 6p": 35, "Ca 3d": 16, "Bi 6s": 2, "the rest": 13}, "states_at_the_fermi_level_per_eV_per_atom_of_its_element": {"Ca 3d": 0.3, "Pd 4d": 0.32, "Bi 6s": 0.041, "Bi 6p": 0.64}}, "ground_state": {"method": "r²SCAN", "program": "our DFT code", "energy_above_hull_meV_per_atom": 20, "magnetic_order": "none"}, "notes_on_the_results": {"notes": ["Within 1.5 eV of the Fermi level the density of states, per eV and atom and averaged over about 0.1 eV, is highest (0.78) at the lower end of that range. Within 1.5 eV of the Fermi level it is lowest (0.18) at +0.70 eV.", "The remaining notes are on the crystal's structure and ground state.", "Learned potentials relaxed some other structures of this formula and put them higher, and DFT didn't calculate them, so one may still be lower."]}, "run_times": {"this_property": ["Our DFT code, r²SCAN single point with density of states, 2 runs (8 atoms, 280 k-points, 1,820-point k-mesh for the density of states): 19 to 24 s each on 16 vCPUs (AMD EPYC).", "Of these, the runs added for the analysis of the shells (methods run: r²SCAN) used 6.4 vCPU-minutes.", "Of these, the runs added for the analysis of the Fermi level (methods run: r²SCAN) used 5.1 vCPU-minutes.", "A calculation may also rest on runs that weren't added for it."]}}